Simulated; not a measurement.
{"formula": "Mn2SiSe4", "space_group": "Pnma", "property": "magnetic ground state among collinear orders", "method": {"name": "r²SCAN", "program": "dft", "known_error": "On insulators without a U in our tests, it told rightly whether a magnet has a net moment or is an antiferromagnet in 124 of 135, missed measured ordered moments by 0.4 μB on average, and gave an order to 9 of 22 that really have none. Its competing phases and elements may have used one too. Put on one zero, their energies agreed within 0.13 meV per atom in nine of ten, but about one magnetic run in fifty ended in another state."}, "notes": ["The moments are spins alone, and a site's is that within a sphere whose radius is about 0.4 of its atom's shortest bond.", "A label such as Mn1 counts that element's sites, in the structure's order."], "caution": "Some of these results are doubtful; see the notes after them.", "values": {"magnetic_order": "antiferromagnetic", "kind_of_order_is_decided_in_this_method": true, "net_moment_μB_per_formula_unit": 0.0, "site_moments_μB": {"Mn1": [4.41, -4.41], "Mn2": [4.38, -4.38], "Se2": [0.04, -0.04]}, "list_of_orders": [{"order": "the ground state's order (spins opposed in none of the Mn1–Mn1 pairs at 3.90 Å, none of the Mn1–Mn2 pairs at 4.06 Å, all at 4.79 Å, all of the Mn2–Mn2 pairs at 5.02 Å and half of the Mn1–Mn1 pairs at 7.37 Å)", "energy_meV_per_magnetic_atom": -53}, {"order": "spins opposed in none of the Mn1–Mn1 pairs at 3.90 Å, all of the Mn1–Mn2 pairs at 4.06 Å, all at 4.79 Å, none of the Mn2–Mn2 pairs at 5.02 Å and none of the Mn1–Mn1 pairs at 7.37 Å", "energy_meV_per_magnetic_atom": -49}, {"order": "spins opposed in half of the Mn1–Mn1 pairs at 3.90 Å, 1/4 of the Mn1–Mn2 pairs at 4.06 Å, 3/4 at 4.79 Å, all of the Mn2–Mn2 pairs at 5.02 Å and half of the Mn1–Mn1 pairs at 7.37 Å", "energy_meV_per_magnetic_atom": -49}, {"order": "spins opposed in all of the Mn1–Mn1 pairs at 3.90 Å, half of the Mn1–Mn2 pairs at 4.06 Å, half at 4.79 Å, all of the Mn2–Mn2 pairs at 5.02 Å and half of the Mn1–Mn1 pairs at 7.37 Å", "energy_meV_per_magnetic_atom": -48}, {"order": "parallel spins", "energy_meV_per_magnetic_atom": 0}]}, "structure": {"cell": {"a": 13.281, "b": 7.755, "c": 6.238}, "sites": [["Mn", "4a", 0, 0, 0], ["Mn", "4c", 0.2313, 0.25, 0.4926], ["Si", "4c", 0.4114, 0.25, 0.9058], ["Se", "4c", 0.0696, 0.25, 0.7421], ["Se", "4c", 0.4077, 0.25, 0.2673], ["Se", "8d", 0.1679, 0.5191, 0.2493]], "relaxed_in": "r²SCAN", "starting_structure": "a calculated one from the Materials Project"}, "ground_state": {"method": "r²SCAN", "program": "dft", "energy_above_hull_meV_per_atom": 7}, "notes_on_the_results": {"notes": ["By their coarse meshes of k-points, the list's energies can be several meV off.", "Spins are parallel out to 4.06 Å, and opposed in all of the Mn1–Mn2 pairs at 4.76 Å and in all at 4.82 Å. The spins form alternating (001) layers, 3.1 Å apart.", "This is the lowest state found from 37 collinear starts. The list's distances and energies, per Mn, are from rougher runs with fewer k-points, on the structure relaxed from parallel spins. With the two compared states relaxed and with the full k-points, this state lies 56 meV per Mn below parallel spins. The list leaves out further states, from −47 up.", "Without a U, the gap in r²SCAN of a compound with moments on an open d shell can be several times too narrow."]}}